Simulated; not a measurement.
{"formula": "CoSn4", "space_group": "Fdd2", "property": "plasma frequency and Fermi velocity", "method": {"name": "r²SCAN", "program": "The DFT code and BoltzTraP2 26.3.1", "known_error": "In our tests on 28 metals, its plasma frequencies missed the measured ones by 13% in the median and were mostly too high, most of all in the magnets Fe and FeSn, at 1.7 and 2.6 times the measured."}, "notes": ["BoltzTraP2 interpolated the bands from 1057 irreducible k-points. The sums over the Fermi surface are at 300 K, without spin–orbit coupling. The plasma frequency is Drude's, unscreened. All electrons are taken to have one mean free path λ, which isn't calculated. Correlations that make electrons heavier are left out.", "The remaining notes are on the crystal's structure and ground state.", "r²SCAN puts the magnetic metals Cr, Fe and Co too low in energy beside many of their compounds, so one that has been made can seem unstable, most of all where that element is among its competing phases. r²SCAN puts grey tin, the reference for Sn, about 0.1 eV per atom too far below white tin, the metal (against the real difference in Mehl et al., arXiv:2010.07168). So a metal's formation energy can be about 0.1 eV too high for each Sn atom, as our fit to measured intermetallics also finds, with a wide scatter. That changes its energy above the hull only where elemental Sn is a competing phase."], "caution": "The crystal's structure or ground state is in some doubt; see the notes after the results.", "values": {"plasma_frequency_eV": 3.62, "rms_fermi_velocity_1e5_m_per_s": 4.97, "resistivity_times_mean_free_path_1e-16_ohm_m2": 20.3, "lowest_plasma_frequency_eV": 2.97, "highest_plasma_frequency_eV": 4.38, "resistivity_times_mean_free_path_along_best_axis_1e-16_ohm_m2": 14.5, "resistivity_times_mean_free_path_along_worst_axis_1e-16_ohm_m2": 26.2}, "structure": {"cell": {"a": 10.796, "b": 11.502, "c": 7.693}, "sites": [["Co", "8a", 0, 0, 0], ["Sn", "16b", 0.0476, 0.1445, 0.2289], ["Sn", "16b", 0.1021, 0.1175, 0.7623]], "relaxed_in": "r²SCAN", "starting_structure": "a calculated one from the Open Quantum Materials Database"}, "ground_state": {"method": "r²SCAN", "program": "dft", "energy_above_hull_meV_per_atom": 165, "magnetic_order": "none"}, "notes_on_the_results": {"notes": ["The plasma frequency is 4.38 eV along a, 3.35 along c and 2.97 along b, with a root mean square of 3.62. On their own k-mesh, these sums have 0.48 states per eV and atom at the Fermi level.", "The resistivity times λ is 14.5 × 10⁻¹⁶ Ω m² along a, 24.5 along c and 26.2 along b, with a harmonic mean of 20.3.", "The remaining notes are on the crystal's structure and ground state.", "Another structure of this formula, one built by analogy with a form of RhSn₄, in space group I4_1/acd, lies 78 meV per atom below the crystal."]}, "run_times": {"this_property": ["r²SCAN single point with band energies, 7 runs (10 atoms, 192 k-points): from 14 s (bands at 64 k-points) to 58 s (bands at 1,057 k-points) on 16 vCPUs, summing to 3.6 min.", "BoltzTraP2, band interpolation and Boltzmann transport, 4 runs (10 atoms, 6 bands): from 3 s (64 irreducible k-points) to 8 s (1,057 irreducible k-points) on 4 vCPUs (AMD EPYC), summing to 22 s.", "Together these used 59 vCPU-minutes."]}}